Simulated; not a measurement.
{"material": "amorphous La₅₆Ba₄₄ oxide", "family": "optical oxide films and glasses", "design": {"base": "La", "second": "Ba", "second_percent": 44, "third": null, "third_percent": 0, "fourth": null, "fourth_percent": 0}, "nominal_atomic_percent": {"Ba": 19.3, "La": 24.56, "O": 56.14}, "method": "One cell of this glass, which learned potentials quenched from the melt and DFT then relaxed. One cell's values scatter about the glass's. Springs kept the hot anions from pairing. So fast a quench leaves more disorder than a real glass has, and the composition may really crystallise or unmix. VASP then calculated the cells in r²SCAN+rVV10 at one k-point, without spin. A cell counts as relaxed if no force is over 0.15 eV/Å. A learned potential proposes how the ions follow a strain or a field, and directions in which it slides are pinned. That can leave one cell's modulus a fifth too high. The moduli are Voigt's averages, an upper bound. Neighbours are counted within 1.32 times the cation's usual distance to its three nearest anions, and their means are over the cations. The mean bond length averages each kind of bond's median. The formation energy is from the elements' crystals and molecules, whose runs had their own cutoff and k-meshes, with no correction. The electrons' responses are plain r²SCAN's. The spectrum is of independent electrons on a finer mesh, with the empty bands raised by HSE06's shift. Tauc's line is fitted where α is 30,000 to 200,000 per cm, and no gap is given where it ends well below the cells' lowest transitions. The index is at 633 nm, from ε∞ in a finite field, with that spectrum's dispersion.", "check_against_measurements": {"summary": "Against measurements on dense films and bulk glasses of oxides and oxynitrides, this method's mean error, and its root-mean-square error in a change, were: density 1% low and 5% (45 cases); Young's modulus 18% low and 21% (29 cases); index 1% high and 3% (34 cases); dielectric constant κ 3% low and 37% (76 cases); Tauc gap 13% low and 23% (31 cases, and 1 with no value). Over amorphous materials of all sorts, they were 1% high and 2% for 50 bond lengths, and 1% high and 13% for 53 coordination numbers. No formation energy or thermal conductivity was compared.", "properties": {"density": {"bar": "met", "least_change_taken_as_resolved": "12%"}, "Young's modulus": {"bar": "missed, with an error in a change of 21% (23% among films), against a bar of 11% and 64% for predicting no change", "least_change_taken_as_resolved": "26%"}, "refractive index": {"bar": "missed, with an error in a change of 4.1% among films, against a bar of 3.5% and 19% for predicting no change", "least_change_taken_as_resolved": "7%"}, "dielectric constant κ": {"bar": "missed, with an error in a change of 37% (45% among films), against a bar of 15% and 90% for predicting no change", "least_change_taken_as_resolved": "57%"}, "Tauc gap": {"bar": "missed, with an error in a change of 23%, against a bar of 9% and 39% for predicting no change", "least_change_taken_as_resolved": "26%"}, "mean bond length": {"bar": "missed, with an error in a change of 2.7% among films, against a bar of 2% and 22% for predicting no change", "least_change_taken_as_resolved": "4%"}, "mean coordination number": {"bar": "missed, with an error in a change of 13% (15% among films), against a bar of 10% and 69% for predicting no change", "least_change_taken_as_resolved": "17%"}}}, "known_limit": "In the comparison with measurements, five of nine films with much La or Zr had a calculated κ of 1.6 to 1.8 times the measured one, though two of LaLuO₃ had a third too little. So a rise in κ that comes from adding either may not be real.", "atoms_in_the_cell": {"Ba": 19, "La": 24, "O": 55}, "density_g_per_cm3": 5.669, "youngs_modulus_gpa": 51.447, "mean_coordination": 5.698, "mean_bond_length_angstrom": 2.54, "formation_energy_ev_per_atom": -3.286, "static_dielectric_constant": 23.655, "refractive_index": 1.989, "tauc_gap_ev": 4.281, "bulk_modulus_gpa": 50.472, "shear_modulus_gpa": 19.339, "electronic_dielectric_constant": 3.821, "hse06_gap_between_levels_at_gamma_ev": 4.048, "failures": [], "structure_from_the_learned_potential": {"cubic_cell_side_angstrom": 12.663, "positions_angstrom": {"Ba": [[3.843, 0.14, 7.368], [5.938, 6.65, 4.717], [3.733, 7.227, 7.985], [0.662, 11.337, 6.377], [1.611, 5.089, 10.448], [1.301, 3.651, 6.849], [9.406, 4.294, 0.012], [6.797, 0.464, 0.642], [0.668, 10.341, 10.521], [6.92, 10.09, 10.711], [8.881, 7.37, 2.04], [10.237, 0.437, 10.706], [1.954, 11.532, 1.488], [9.585, 10.888, 4.416], [6.399, 10.12, 2.636], [4.572, 2.365, 10.503], [10.109, 10.419, 0.413], [6.321, 3.883, 2.275], [10.639, 4.188, 9.283]], "La": [[6.689, 9.974, 6.666], [7.34, 6.406, 8.654], [6.289, 0.709, 4.601], [9.549, 7.475, 5.796], [2.954, 4.068, 0.727], [8.679, 3.99, 6.045], [3.489, 9.592, 4.613], [10.185, 7.638, 10.387], [10.122, 10.279, 8.151], [3.026, 8.058, 1.23], [12.554, 8.725, 3.808], [9.368, 1.739, 3.103], [10.713, 1.142, 6.924], [11.428, 4.811, 3.671], [1.012, 1.214, 9.638], [2.342, 5.839, 4.192], [4.91, 3.747, 7.265], [5.745, 5.893, 11.67], [7.44, 0.53, 8.586], [12.411, 6.778, 0.449], [0.049, 2.27, 0.248], [0.083, 7.565, 7.221], [0.05, 1.55, 3.929], [3.211, 2.158, 3.794]], "O": [[8.675, 11.816, 6.847], [10.775, 5.757, 1.699], [1.355, 9.154, 0.142], [6.724, 5.16, 6.678], [5.029, 8.431, 6.244], [5.111, 1.276, 2.744], [7.791, 8.663, 4.596], [7.675, 2.634, 4.397], [3.618, 5.385, 6.08], [10.979, 2.699, 11.404], [11.854, 8.81, 8.993], [7.532, 0.342, 10.85], [3.853, 7.572, 3.523], [5.181, 4.879, 9.394], [1.578, 1.424, 2.077], [1.011, 3.825, 4.228], [10.706, 9.306, 2.713], [1.144, 7.137, 2.477], [6.029, 11.286, 8.407], [11.902, 6.161, 10.831], [10.429, 8.043, 12.552], [6.021, 7.7, 10.091], [5.11, 3.714, 12.58], [9.038, 2.37, 7.901], [6.976, 6.019, 0.984], [1.363, 5.966, 8.141], [9.598, 5.828, 7.445], [0.747, 4.626, 0.39], [11.191, 9.321, 6.027], [5.262, 11.233, 5.095], [7.954, 12.466, 3.103], [8.382, 8.522, 7.756], [8.584, 5.764, 10.476], [11.315, 12.654, 4.909], [2.083, 2.57, 11.508], [3.444, 6.194, 12.386], [9.54, 10.116, 10.43], [10.694, 2.906, 5.058], [12.602, 12.626, 11.726], [1.813, 8.739, 6.219], [12.123, 6.643, 5.066], [11.337, 2.621, 2.19], [7.614, 10.474, 0.561], [12.235, 2.435, 8.23], [2.765, 2.443, 8.535], [11.421, 12.204, 8.5], [1.738, 0.939, 5.392], [4.625, 2.051, 5.576], [1.85, 11.96, 8.81], [8.241, 2.422, 1.288], [1.409, 10.469, 3.782], [9.18, 5.666, 4.345], [3.704, 4.363, 2.926], [5.664, 1.761, 8.263], [3.943, 10.048, 2.045]]}}, "structure_relaxed_by_dft": {"cubic_cell_side_angstrom": 12.596, "positions_angstrom": {"Ba": [[3.807, 0.159, 7.34], [5.884, 6.607, 4.68], [3.727, 7.147, 8.102], [0.622, 11.282, 6.417], [1.557, 4.978, 10.417], [1.303, 3.63, 6.771], [9.387, 4.27, 12.576], [6.716, 0.425, 0.717], [0.561, 10.286, 10.474], [6.829, 10.08, 10.793], [8.807, 7.372, 2.024], [10.145, 0.412, 10.725], [1.935, 11.497, 1.333], [9.454, 10.79, 4.372], [6.194, 10.035, 2.565], [4.55, 2.31, 10.472], [10.172, 10.366, 0.461], [6.347, 3.862, 2.261], [10.587, 4.176, 9.202]], "La": [[6.64, 9.91, 6.686], [7.31, 6.413, 8.552], [6.242, 0.702, 4.629], [9.505, 7.453, 5.717], [2.98, 4.131, 0.721], [8.654, 3.981, 6.008], [3.443, 9.522, 4.836], [10.08, 7.588, 10.357], [10.058, 10.233, 8.125], [3.001, 8.116, 1.134], [12.558, 8.691, 3.824], [9.318, 1.701, 3.106], [10.634, 1.115, 6.876], [11.403, 4.794, 3.615], [0.957, 1.218, 9.576], [2.367, 5.831, 4.128], [4.868, 3.754, 7.233], [5.765, 5.867, 11.567], [7.404, 0.533, 8.584], [12.34, 6.779, 0.444], [0.086, 2.244, 0.275], [0.046, 7.462, 7.224], [0.053, 1.522, 3.926], [3.202, 2.183, 3.744]], "O": [[8.633, 11.795, 6.832], [10.689, 5.732, 1.691], [1.139, 9.005, 0.112], [6.688, 5.137, 6.636], [4.999, 8.339, 6.328], [5.094, 1.262, 2.751], [7.705, 8.612, 4.597], [7.643, 2.599, 4.401], [3.599, 5.406, 6.043], [11.05, 2.654, 11.253], [11.746, 8.743, 8.94], [7.444, 0.311, 10.843], [3.915, 7.782, 3.43], [5.101, 4.894, 9.333], [1.573, 1.364, 2.102], [1.079, 3.816, 4.138], [10.69, 9.214, 2.756], [1.145, 7.076, 2.484], [5.986, 11.263, 8.395], [11.78, 6.112, 10.769], [10.35, 7.996, 12.496], [5.992, 7.702, 9.99], [5.101, 3.71, 12.491], [8.999, 2.355, 7.857], [7.064, 5.906, 0.9], [1.361, 5.9, 8.138], [9.582, 5.832, 7.389], [0.753, 4.599, 0.391], [11.128, 9.288, 6.011], [5.213, 11.143, 5.124], [7.862, 12.418, 3.116], [8.358, 8.49, 7.678], [8.462, 5.696, 10.392], [11.208, 12.551, 4.83], [2.097, 2.49, 11.485], [3.447, 6.209, 12.296], [9.489, 10.104, 10.393], [10.671, 2.891, 5.051], [12.462, 12.476, 11.837], [1.74, 8.734, 6.262], [12.107, 6.588, 5.052], [11.292, 2.577, 2.175], [7.694, 10.343, 0.678], [12.176, 2.428, 8.138], [2.717, 2.425, 8.519], [11.392, 12.151, 8.503], [1.677, 0.947, 5.447], [4.554, 2.077, 5.54], [1.843, 11.887, 8.801], [8.226, 2.37, 1.268], [1.57, 10.36, 3.647], [9.131, 5.617, 4.316], [3.778, 4.41, 2.914], [5.649, 1.764, 8.186], [4.098, 10.111, 1.168]]}}, "run_times": ["melt and quench on the learned potential PET-MAD-S 1.6 (with VASP's single points, to correct its pressure), 6 runs (98 atoms): 7,060 to 11,208 s each on 4 vCPUs (AMD EPYC).", "r²SCAN+rVV10 relaxation in VASP, 6 runs (98 atoms): 1,136 to 4,558 s each on 16 vCPUs (AMD EPYC, Intel Xeon).", "r²SCAN response to a field in VASP, 4 runs (98 atoms): 3,300 to 4,787 s each on 16 vCPUs (AMD EPYC, Intel Xeon).", "r²SCAN+rVV10 force constants in VASP, 4 runs (98 atoms): 1,005 to 2,918 s each on 16 vCPUs (AMD EPYC).", "r²SCAN+rVV10 elastic constants in VASP, 6 runs (98 atoms): 2,425 to 3,874 s each on 16 vCPUs (AMD EPYC, Intel Xeon).", "HSE06 levels in VASP, 4 runs (98 atoms): 441 to 757 s each on 16 vCPUs (AMD EPYC, Intel Xeon).", "r²SCAN optical spectrum in VASP, 4 runs (98 atoms): 2,216 to 3,694 s each on 16 vCPUs (AMD EPYC)."]}